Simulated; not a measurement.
{"material": "amorphous In₅₃Sn₃₂Al₁₅ oxide", "family": "amorphous oxide semiconductors", "design": {"base": "In", "second": "Sn", "second_percent": 32, "third": "Al", "third_percent": 15, "fourth": null, "fourth_percent": 0}, "nominal_atomic_percent": {"Al": 5.64, "In": 19.92, "O": 62.41, "Sn": 12.03}, "method": "One cell of this glass, which learned potentials quenched from the melt and DFT then relaxed. One cell's values scatter about the glass's. Springs kept the hot anions from pairing. So fast a quench leaves more disorder than a real glass has, and the composition may really crystallise or unmix. VASP then calculated the cells in r²SCAN+rVV10 at one k-point, without spin. A cell counts as relaxed if no force is over 0.15 eV/Å. A learned potential proposes how the ions follow a strain or a field, and directions in which it slides are pinned. That can leave one cell's modulus a fifth too high. The moduli are Voigt's averages, an upper bound. Neighbours are counted within 1.32 times the cation's usual distance to its three nearest anions, and their means are over the cations. The mean bond length averages each kind of bond's median. The formation energy is from the elements' crystals and molecules, whose runs had their own cutoff and k-meshes, with no correction. The electrons' responses are plain r²SCAN's. ε∞ is from our DFT code, by perturbation theory on a 3×3×3 mesh, with the cells as VASP had relaxed them. The ions' part of κ is VASP's, with Born charges from a finite field at one k-point. The spectrum is VASP's, of independent electrons on a 3×3×3 mesh, with the empty bands raised by HSE06's shift. Tauc's line is fitted where α is 30,000 to 200,000 per cm, and no gap is given where it ends well below the cells' lowest transitions. The index is at 633 nm, from our DFT code's ε∞, with that spectrum's dispersion.", "check_against_measurements": {"summary": "Against measurements on dense films and bulk glasses of oxides and oxynitrides, this method's mean error, and its root-mean-square error in a change, were: density 1% low and 5% (45 cases); Young's modulus 18% low and 21% (29 cases); index 1% high and 3% (34 cases); dielectric constant κ 3% low and 37% (76 cases); Tauc gap 13% low and 23% (31 cases, and 1 with no value). Over amorphous materials of all sorts, they were 1% high and 2% for 50 bond lengths, and 1% high and 13% for 53 coordination numbers. No formation energy or thermal conductivity was compared. Those cases had ε∞ from VASP's finite field at one k-point, so the index and κ with our DFT code's ε∞ haven't been compared with measurements.", "properties": {"density": {"bar": "met", "least_change_taken_as_resolved": "12%"}, "Young's modulus": {"bar": "missed, with an error in a change of 21% (23% among films), against a bar of 11% and 64% for predicting no change", "least_change_taken_as_resolved": "26%"}, "refractive index": {"bar": "missed, with an error in a change of 4.1% among films, against a bar of 3.5% and 19% for predicting no change", "least_change_taken_as_resolved": "7%"}, "dielectric constant κ": {"bar": "missed, with an error in a change of 37% (45% among films), against a bar of 15% and 90% for predicting no change", "least_change_taken_as_resolved": "57%"}, "mean bond length": {"bar": "missed, with an error in a change of 2.7% among films, against a bar of 2% and 22% for predicting no change", "least_change_taken_as_resolved": "4%"}, "mean coordination number": {"bar": "missed, with an error in a change of 13% (15% among films), against a bar of 10% and 69% for predicting no change", "least_change_taken_as_resolved": "17%"}}}, "atoms_in_the_cell": {"Al": 6, "In": 20, "O": 63, "Sn": 12}, "density_g_per_cm3": 6.296, "youngs_modulus_gpa": 124.298, "mean_coordination": 5.5, "mean_bond_length_angstrom": 2.084, "formation_energy_ev_per_atom": -1.99, "static_dielectric_constant": 13.698, "refractive_index": 2.079, "bulk_modulus_gpa": 109.925, "shear_modulus_gpa": 47.386, "electronic_dielectric_constant": 4.121, "hse06_gap_between_levels_at_gamma_ev": 2.443, "failures": [], "structure_from_the_learned_potential": {"cubic_cell_side_angstrom": 10.89, "positions_angstrom": {"Al": [[1.332, 9.029, 4.562], [2.839, 9.44, 1.887], [3.457, 8.523, 7.094], [3.966, 2.416, 10.153], [3.091, 6.968, 2.936], [8.953, 2.062, 1.56]], "In": [[4.15, 4.041, 4.3], [6.092, 7.688, 3.607], [6.452, 7.49, 8.79], [0.676, 10.568, 7.616], [10.411, 0.506, 4.0], [4.338, 10.698, 4.76], [9.882, 5.798, 0.574], [4.983, 10.245, 9.781], [0.223, 3.778, 3.412], [4.021, 5.444, 8.25], [7.8, 2.298, 9.471], [8.726, 2.032, 6.218], [0.306, 2.266, 9.693], [10.638, 9.37, 1.305], [7.746, 8.034, 0.881], [1.715, 5.912, 5.757], [7.407, 0.097, 2.835], [1.995, 4.889, 0.265], [9.444, 7.636, 7.096], [6.662, 5.026, 0.141]], "O": [[9.433, 2.425, 10.837], [3.472, 6.047, 4.327], [8.716, 5.668, 7.28], [0.047, 4.568, 9.932], [10.64, 9.316, 3.471], [5.652, 0.356, 6.384], [1.145, 4.296, 7.103], [4.333, 8.248, 2.555], [7.613, 6.425, 4.106], [8.261, 4.673, 1.457], [10.385, 8.92, 8.416], [8.752, 8.539, 5.416], [5.159, 6.18, 9.936], [9.151, 2.891, 3.113], [9.538, 7.41, 1.95], [3.001, 9.129, 5.482], [3.472, 9.021, 0.217], [0.562, 4.901, 1.701], [2.138, 9.117, 8.189], [0.746, 10.492, 5.525], [7.882, 3.791, 5.442], [9.911, 5.383, 4.093], [0.788, 1.86, 2.786], [8.979, 9.483, 0.082], [5.884, 6.136, 7.323], [1.518, 10.485, 1.117], [0.258, 6.573, 7.763], [3.088, 6.798, 7.016], [4.145, 1.098, 0.66], [5.583, 0.889, 3.373], [3.372, 1.7, 5.791], [2.489, 6.178, 9.602], [1.944, 3.97, 4.723], [8.825, 0.148, 7.231], [4.837, 8.833, 8.145], [5.195, 3.415, 0.214], [0.394, 7.574, 0.076], [3.543, 2.872, 2.632], [3.956, 3.437, 8.618], [7.143, 0.338, 9.558], [3.028, 10.745, 3.103], [7.243, 4.247, 9.18], [6.167, 6.625, 1.567], [0.488, 7.496, 5.166], [10.671, 2.248, 5.311], [7.416, 8.996, 2.675], [8.268, 0.456, 4.761], [7.218, 1.715, 1.365], [10.608, 0.313, 9.436], [2.2, 2.72, 10.823], [3.287, 6.087, 1.428], [6.079, 8.684, 10.599], [5.024, 3.873, 6.207], [7.745, 8.826, 7.892], [8.137, 6.619, 10.257], [6.01, 3.92, 3.167], [5.882, 9.105, 5.092], [4.347, 1.091, 8.959], [6.885, 2.442, 7.463], [1.906, 8.247, 2.936], [9.589, 2.871, 8.066], [9.418, 0.417, 2.116], [1.443, 1.615, 7.928]], "Sn": [[1.569, 2.537, 6.181], [7.354, 10.019, 6.128], [2.407, 1.35, 1.808], [5.399, 2.341, 1.948], [10.311, 4.744, 8.052], [6.956, 4.504, 7.092], [4.855, 2.044, 7.214], [1.177, 7.683, 9.19], [4.59, 7.406, 0.542], [9.587, 7.424, 3.935], [8.854, 10.21, 9.153], [7.98, 4.525, 3.521]]}}, "structure_relaxed_by_dft": {"cubic_cell_side_angstrom": 10.886, "positions_angstrom": {"Al": [[1.322, 9.026, 4.569], [2.828, 9.428, 1.882], [3.459, 8.523, 7.086], [3.963, 2.413, 10.136], [3.084, 6.963, 2.937], [8.95, 2.063, 1.556]], "In": [[4.15, 4.04, 4.288], [6.069, 7.675, 3.608], [6.458, 7.487, 8.79], [0.678, 10.566, 7.615], [10.409, 0.513, 3.995], [4.337, 10.693, 4.749], [9.884, 5.802, 0.578], [4.959, 10.239, 9.778], [0.224, 3.777, 3.416], [4.018, 5.447, 8.255], [7.788, 2.295, 9.476], [8.719, 2.031, 6.216], [0.306, 2.257, 9.69], [10.622, 9.376, 1.301], [7.729, 8.034, 0.884], [1.719, 5.914, 5.756], [7.406, 0.094, 2.837], [1.997, 4.877, 0.271], [9.459, 7.632, 7.088], [6.665, 5.023, 0.142]], "O": [[9.434, 2.431, 10.831], [3.49, 6.055, 4.332], [8.724, 5.661, 7.273], [0.059, 4.564, 9.939], [10.629, 9.313, 3.473], [5.66, 0.357, 6.374], [1.155, 4.295, 7.102], [4.315, 8.251, 2.538], [7.604, 6.426, 4.105], [8.264, 4.676, 1.459], [10.389, 8.917, 8.414], [8.736, 8.533, 5.415], [5.163, 6.172, 9.932], [9.148, 2.887, 3.112], [9.521, 7.411, 1.947], [2.992, 9.126, 5.476], [3.432, 8.991, 0.201], [0.569, 4.909, 1.714], [2.151, 9.125, 8.187], [0.742, 10.492, 5.525], [7.879, 3.792, 5.433], [9.914, 5.392, 4.094], [0.789, 1.86, 2.778], [8.962, 9.474, 0.079], [5.884, 6.136, 7.315], [1.513, 10.478, 1.109], [0.273, 6.57, 7.787], [3.084, 6.798, 7.019], [4.152, 1.086, 0.644], [5.582, 0.897, 3.373], [3.368, 1.682, 5.793], [2.502, 6.189, 9.621], [1.955, 3.968, 4.716], [8.833, 0.147, 7.228], [4.84, 8.828, 8.137], [5.191, 3.411, 0.203], [0.395, 7.58, 0.087], [3.54, 2.867, 2.622], [3.948, 3.437, 8.608], [7.136, 0.332, 9.554], [3.031, 10.741, 3.09], [7.241, 4.247, 9.178], [6.156, 6.619, 1.572], [0.476, 7.499, 5.188], [10.667, 2.258, 5.307], [7.394, 8.988, 2.682], [8.268, 0.452, 4.759], [7.214, 1.716, 1.352], [10.607, 0.303, 9.449], [2.204, 2.708, 10.818], [3.288, 6.067, 1.44], [6.057, 8.686, 10.606], [5.025, 3.864, 6.193], [7.747, 8.819, 7.886], [8.132, 6.62, 10.246], [6.009, 3.917, 3.16], [5.871, 9.102, 5.082], [4.354, 1.093, 8.943], [6.886, 2.44, 7.46], [1.894, 8.24, 2.943], [9.592, 2.872, 8.063], [9.414, 0.416, 2.11], [1.443, 1.618, 7.93]], "Sn": [[1.571, 2.535, 6.179], [7.352, 10.009, 6.127], [2.406, 1.348, 1.793], [5.398, 2.339, 1.938], [10.32, 4.744, 8.058], [6.963, 4.507, 7.089], [4.861, 2.041, 7.2], [1.194, 7.696, 9.203], [4.577, 7.392, 0.536], [9.575, 7.431, 3.929], [8.852, 10.204, 9.147], [7.977, 4.527, 3.52]]}}, "run_times": ["r²SCAN response to a field in our DFT code, 4 runs (96 to 101 atoms): 24 to 33 s each on one H100."]}